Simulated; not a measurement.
{"formula": "C6H6N2O2", "space_group": "P2_1/c", "property": "Bader charges", "method": {"name": "r²SCAN+rVV10, with Bader's analysis of the density", "program": "our DFT code", "known_error": "In our tests on over 100 crystals, our DFT code's and VASP's mean charges of an element differed by 0.01 e in the median, and by about 0.3 e at most, in perchlorates, where our DFT code's match a calculation with all the electrons."}, "notes": ["Sites are numbered by element in the order of the structure's list, and are given only where an element's atoms differ by 0.05 e or more.", "A Bader charge is not an oxidation state: in a salt it's usually smaller, and in an alloy it also counts how the atoms share the space.", "Our own script averages the atoms' charges, and gives any maximum of the density on a bond between two like atoms of a non-metal or metalloid to those atoms.", "The remaining notes are on the crystal's structure and ground state.", "In a crystal of molecules, the gap in r²SCAN+rVV10 was typically 35 to 45% narrower than by G₀W₀ in our tests."], "caution": "The crystal's structure or ground state is in some doubt; see the notes after the results.", "values": {"mean_charges_e": {"C": 0.56, "H": 0.32, "O": -1.27, "N": -1.37}, "charges_of_unlike_sites_e": {"C1": 0.02, "C2": -0.03, "C3": 0.47, "C4": -0.01, "C5": 1.75, "C6": 1.13, "H1": 0.11, "H2": 0.13, "H3": 0.09, "H4": 0.56, "H5": 0.53, "H6": 0.51}, "mean_basin_volumes_Å3": {"C": 8.5, "H": 4.0, "O": 17.5, "N": 14.4}}, "structure": {"cell": {"a": 7.332, "b": 12.139, "c": 6.617, "beta": 109.18}, "sites": [["C", "4e", 0.026, 0.1919, 0.3668], ["C", "4e", 0.0653, 0.7062, 0.6399], ["C", "4e", 0.087, 0.5994, 0.1813], ["C", "4e", 0.2633, 0.6979, 0.6926], ["C", "4e", 0.3564, 0.5867, 0.704], ["C", "4e", 0.3734, 0.7027, 0.23], ["H", "4e", 0.0183, 0.1306, 0.897], ["H", "4e", 0.029, 0.5185, 0.1913], ["H", "4e", 0.1803, 0.1841, 0.4051], ["H", "4e", 0.3608, 0.5313, 0.2507], ["H", "4e", 0.3655, 0.1236, 0.2064], ["H", "4e", 0.3755, 0.2272, 0.733], ["O", "4e", 0.2505, 0.5038, 0.6836], ["O", "4e", 0.4634, 0.0847, 0.7682], ["N", "4e", 0.2789, 0.6057, 0.2242], ["N", "4e", 0.4376, 0.1983, 0.2291]], "relaxed_in": "r²SCAN+rVV10", "starting_structure": "a measured one from the Crystallography Open Database"}, "ground_state": {"method": "r²SCAN+rVV10", "program": "our DFT code", "energy_above_hull_meV_per_atom": 158, "magnetic_order": "none"}, "notes_on_the_results": {"notes": ["The remaining notes are on the crystal's structure and ground state.", "Its volume ends 6% smaller than in the measured structure from which it began. The calculation leaves out thermal and zero-point expansion.", "Learned potentials relaxed some other structures of this formula and put them higher, and DFT didn't calculate them, so one may still be lower."]}, "run_times": {"this_property": ["Our DFT code, r²SCAN+rVV10 single point with Bader charges (64 atoms, 90 k-points): 62 s on 16 vCPUs (Intel Xeon)."]}}